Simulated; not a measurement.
{"step": "Ru(CH2CHCH2)2(cod)* → Ru(CH2CHCH2)(cod)* + CH2CHCH2*", "covered_by": "CO*, 12 in the cell, or 7.5 a nm²", "abbreviations": {"cod": "1,5-cyclooctadiene, C8H12"}, "face": "Ru(0001)", "about": "Part of a network of reactions for the thermal atomic layer deposition of Ru on itself. The slab was cut from the crystal at rev-vdW-DF2's lattice (a = 2.711, c = 4.276 Å), and is 6.4 Å thick, with its lowest 50% of atoms held. In rev-vdW-DF2's tests of this slab with Cl, CO and an adatom, a finer k-mesh than the energies' moved an energy of adsorption by up to 0.01 eV (0.5%), a wider cell (where the site was the same) by 0.01 eV (0.6%), and more held layers by 0.07 eV (3.3%), where the percentages are of those energies' mean size.", "method": "Plane-wave PAW DFT in our DFT code. rev-vdW-DF2 made the structures and vibrations, from starts that learned potentials proposed, and r²SCAN+rVV10, optB88-vdW and RPBE are single points on those structures. optB88-vdW is close kin to rev-vdW-DF2, so their agreement shows little. RPBE has no dispersion, so it binds large fragments too weakly, to the slab and to each other. A star marks what is adsorbed. Energies are electronic, with no zero-point energy unless they say so. PET-MAD ran with D3 dispersion. The slab is Ru100, with its lowest 50 atoms held, in a cell of 1.59 nm² by 27.5 Å, with a dipole correction. Its k-mesh is 2×2 shifted for structures and 3×3 shifted for energies, which are extrapolated from a Gaussian smearing of 0.2 eV. Each energy had a search for lower electronic states. rev-vdW-DF2's also tested for a magnet, and the other methods have spin only where it found one. In a bond or a structure the slab's atoms are marked (s) and the layer's (l), and z is from the slab's highest atom under the layer alone. Atoms count as bonded within 1.22 times the sum of their covalent radii plus 0.1 Å, and hollows of different stacking aren't told apart. Wavenumbers are with the slab held still, so by the reduced mass the stretch of a bond to one of its atoms is too low, by up to about half where that atom is much the lighter. The layer is held still too, so the stretch of a heavy atom's bond to one of its light atoms can be several times too low. The layer's copies are spectators, and whatever the equation names is added to them. Every structure has that same count, which stay whole on the slab but are arranged anew, and its energy is taken against the layer alone, as its own search arranged it, which needn't be the lowest way. What is added can squeeze the spectators into the rest of a small cell, which can cost more than on a wide face at this coverage. Only a metal atom that is added, bare or in a complex, may bond to spectators, and not if one of its ligands is their like. Any other bond to one counts as another species, and so as another step. Whether such a layer would form, or last at a process's temperature, isn't tested here. Each reactant and product is at its lowest found, in a cell of its own with the whole layer. But Ru(CH2CHCH2)2(cod)* was sought by landing the free molecule, so a lower form may lie behind a barrier. A path may pass through such a form, and the values still count from the given one.", "the_layer_alone_in_rev-vdW-DF2": {"copies_by_their_bonds": {"C to 1 Ru": 9, "C to 3 Ru": 3}}, "search": "The learned potential PET-MAD began 32 scans, tried tops in 96 further arrangements of the spectators, and refined the lowest. DFT tried 4 of its lowest paths, and a lower one may exist. Moves between sites, of the spectators too, are taken to be faster than the step.", "known_errors": ["Against 15 barriers of small molecules on Ru, Rh, Ir and NiAl, derived from measurements (three are those of functionals that match molecular beams, one of them RPBE), the mean absolute error was 0.41 eV (46% of the mean size) in rev-vdW-DF2, 0.50 (55%) in r²SCAN+rVV10, 0.35 (39%) in optB88-vdW and 0.16 (18%) in RPBE. On average rev-vdW-DF2 put the 7 from the gas 0.56 eV (77%) too low, the 5 splittings on the surface 0.29 eV (31%) too low and the 3 recombinations 0.28 eV (22%) too high. In rev-vdW-DF2, 29 differences between them of over 0.2 eV (0.87 on average) were 58% off, and 86% had the right sign. So rev-vdW-DF2 missed our pass mark (0.2 eV and 25%, with differences under 50% off and 85% right in sign). RPBE met it. Trends between faces are barely tested. No measured case had a halogen, a precursor or a large ligand, or was on Mo or a silicide.", "In all 26 whole reactions that were checked against tabulated enthalpies (of metal halides, carbonyls and RuO₄), all four methods put the way from the gaseous precursor to the film too far uphill, by a mean 1.6 to 1.9 eV a molecule (47% to 57% of the mean size). Their spread doesn't show this error, and how it's shared among the steps is unknown.", "That check is of clean faces. Among spectators only two values were checked, water's binding among O on Ru and CO's barrier to burning among O on Rh (with 0.44 of a layer, against the measured 0.5), and the mean absolute error was 0.18 eV (20% of the mean size) in rev-vdW-DF2, 0.33 (37%) in r²SCAN+rVV10, 0.18 (21%) in optB88-vdW and 0.27 (30%) in RPBE. These are too few for a pass.", "A lower arrangement may exist. A fragment that is no step's reactant has seldom had such a start.", "Of 161 random states and tops on covered faces, a search twice as long from another seed found one lower by over 0.1 eV for 29 (18%), by 1.12 eV at most, and only a higher one for 25. It found one for 1 of the 2 that had none.", "In 14 random cases with no spin in the narrower cells, VASP's r²SCAN+rVV10 gave the saddles' heights over their two ends within 0.008 eV of this program's on average (1.0% of their mean size), and 0.04 eV at worst."], "outcome": "The top is a saddle that was converged on DFT's forces, with a negative curvature along its mode. DFT relaxations from its two sides gave the structures before and after it. Those could stop at 0.05 eV/Å, so either may be a shelf and no true minimum. The saddle's mode hardly changes the reacting Ru–C distance, so it's mainly another motion, such as a turn, a slide or an approach to the slab.", "top_above_the_reactants_eV": {"covered": {"rev-vdW-DF2": 0.74, "r²SCAN+rVV10": 0.73, "optB88-vdW": 0.71, "RPBE": -0.01, "range": "0.75 eV, 137% of their mean size (0.03 eV without RPBE)"}}, "top_above_the_free_molecule_eV": {"covered": {"rev-vdW-DF2": -0.98, "r²SCAN+rVV10": -1.36, "optB88-vdW": -1.0, "RPBE": 1.75, "range": "3.11 eV, 244% of their mean size (0.38 eV without RPBE)", "signs": "differ, but only by RPBE's"}}, "rates": {"about": "By transition-state theory, at kT/h over the highest in free energy of the top and the two sides, with no tunnelling, diffusion or count of equivalent paths. Where two fragments meet, a constant is per site, and is to be multiplied by both coverages. The adsorbate's atoms vibrate harmonically on a rigid slab, with imaginary modes and those under 50 cm⁻¹ raised to that, which understates the entropy of what is loosely bound. They leave out the layer's own vibrations and the entropy of its arrangements. The products apart have no energy here, so no rise to them is counted.", "°C": [200, 300, 400], "forward": {"rev-vdW-DF2_zero_point_change_to_the_top_eV": -0.03, "rev-vdW-DF2_prefactor_over_the_top_at_300_°C_per_s": "8.5e+12", "log10_rate_constant_per_s": {"rev-vdW-DF2": [5.4, 6.7, 7.7], "r²SCAN+rVV10": [5.4, 6.8, 7.7], "optB88-vdW": [5.6, 6.9, 7.8], "RPBE": [13.0, 13.1, 13.1], "range": [7.6, 6.4, 5.4], "range_without_RPBE": [0.2, 0.2, 0.1]}}, "from_the_gas": {"about": "Of an ideal gas that is trapped at every collision, and then either leaves or takes this step, on 15 sites a nm². It assumes a free way to where the path begins, which may be a ready hole in the layer, so the real chance may be orders of magnitude lower.", "collisions_per_site_and_s_at_10_Pa": [4700.0, 4300.0, 4000.0], "log10_chance_per_collision_if_the_way_in_is_free": {"rev-vdW-DF2": [0.0, 0.0, 0.0], "r²SCAN+rVV10": [0.0, 0.0, 0.0], "optB88-vdW": [0.0, 0.0, 0.0], "RPBE": [-23.4, -19.9, -17.5], "range": [23.4, 19.9, 17.5], "range_without_RPBE": [0.0, 0.0, 0.0]}}}, "in_rev-vdW-DF2": {"apart": {"Ru(CH2CHCH2)2(cod)*": "C to 1 Ru (×2)"}, "along_the_path": {"before": {"eV_against_the_top_on_the_structures_mesh": -0.45, "parting_Ru1–C10_Å": 2.47, "bonded": "C to 1 Ru (×2); C to 2 Ru"}, "top": {"eV_against_the_top_on_the_structures_mesh": 0.0, "parting_Ru1–C10_Å": 2.63, "bonded": "C to 2 Ru; C to 1 Ru (×2)"}, "after": {"eV_against_the_top_on_the_structures_mesh": -0.49, "parting_Ru1–C10_Å": 3.47, "bonded": "C to 2 Ru; C to 1 Ru (×2); Ru to a spectator's O"}}, "at_the_top": {"bonds_to_the_slab_Å": {"C10–Ru(s)": [2.31, 2.39], "C13–Ru(s)": [2.44], "C15–Ru(s)": [2.15]}, "own_bonds_Å": {"Ru1–C2": 2.15, "Ru1–C5": 2.17, "C2–C5": 1.43, "Ru1–C7": 2.29, "C5–C7": 1.4, "C10–C13": 1.45, "C13–C15": 1.46, "Ru1–C18": 2.21, "Ru1–C20": 2.19, "C18–C20": 1.41, "C20–C22": 1.51, "C22–C25": 1.54, "Ru1–C28": 2.15, "C25–C28": 1.52, "Ru1–C30": 2.13, "C28–C30": 1.42, "C30–C32": 1.51, "C18–C35": 1.52, "C32–C35": 1.55}, "bader_charge_e": 0.4, "bader_charges_e": {"Ru1": 0.71, "C2": -0.09, "C5": -0.06, "C7": -0.1, "C10": -0.29, "C13": -0.14, "C15": -0.15, "C18": -0.13, "C20": -0.09, "C22": 0.06, "C25": 0.05, "C28": -0.07, "C30": -0.09, "C32": 0.04, "C35": 0.05}, "work_function_eV": {"the_layer_alone": 6.45, "with_it": 4.71}, "wavenumbers_cm-1": "23 34 37 51 61 71 85 144 147 178 189 194 200 213 253 262 274 289 311 330 339 375 389 406 428 446 468 484 504 543 569 647 666 681 700 748 761 775 785 796 818 825 854 878 881 899 902 922 926 949 957 965 973 983 985 987 997 1003 1008 1057 1079 1129 1148 1152 1160 1175 1189 1203 1216 1219 1234 1280 1288 1298 1314 1321 1353 1359 1365 1388 1401 1416 1427 1439 1441 1452 1463 1478 1498 2617 2893 2916 2952 2959 2968 2981 2983 2986 2993 3002 3005 3019 3029 3031 3036 3040 3049 3058 3061 3110 3133", "to_the_nearest_spectators_Å": ["H19–O(l) 2.28", "H14–C(l) 2.53", "H9–O(l) 2.73"]}}, "notes": ["The clean face's top is no saddle.", "In RPBE the reactant lies above the free molecule at this structure, so barriers and rates from that state mean little there."], "doubts": ["The barrier to getting through the layer from the gas has no estimate here, and may be what limits this step.", "Some of these results are doubtful; see the notes after them."], "notes_on_the_results": {"doubts": ["On a rigid slab the saddle has no imaginary mode, so its lowest one is left out of the rates."]}, "run_times": ["a search for a fragment's layers with the learned potential PET-MAD (162 atoms): 6,387 s on 16 vCPUs (Intel Xeon).", "anneals by molecular dynamics, and relaxations with a learned potential, and not DFT (124 atoms): 108 s on one shared H100.", "relaxations with a learned potential, and not DFT (124 atoms): 2 s on one shared H100.", "rev-vdW-DF2 relaxation of a slab in our DFT code, 4 runs (124 atoms): 232 to 694 s each on 16 vCPUs (AMD EPYC).", "rev-vdW-DF2 single point on a slab in our DFT code, with a search for lower electronic states, 3 runs (124 atoms): 91 to 3,045 s each on 16 vCPUs (AMD EPYC, Intel Xeon).", "a search for a fragment's poses with the learned potential PET-MAD (137 atoms): 1,658 s on 16 vCPUs (Intel Xeon).", "a search for a step's saddles with the learned potential PET-MAD, 2 runs (137 to 161 atoms): 3,021 to 6,422 s each on 16 vCPUs (Intel Xeon).", "a search for a fragment's poses among spectators with the learned potential PET-MAD (161 atoms): 446 s on 16 vCPUs (AMD EPYC).", "rev-vdW-DF2 search for a saddle and its ends in our DFT code, with the learned potential PET-MAD choosing the steps, 2 runs (161 atoms): 8,530 to 27,706 s each on 16 vCPUs (Intel Xeon).", "r²SCAN+rVV10 single point on a slab in our DFT code, with a search for lower electronic states, 2 runs (124 to 161 atoms): 1,275 to 1,556 s each on 16 vCPUs (Intel Xeon).", "optB88-vdW single point on a slab in our DFT code, with a search for lower electronic states, 2 runs (124 to 161 atoms): 215 to 614 s each on 16 vCPUs (Intel Xeon).", "RPBE single point on a slab in our DFT code, with a search for lower electronic states, 2 runs (124 to 161 atoms): 160 to 228 s each on 16 vCPUs (AMD EPYC, Intel Xeon).", "rev-vdW-DF2 relaxation of a held top in our DFT code, with the learned potential PET-MAD choosing the steps (161 atoms): 339 s on 16 vCPUs (Intel Xeon).", "a run of our DFT code that needed more memory (161 atoms): 1,310 s on 16 vCPUs (Intel Xeon).", "rev-vdW-DF2 single point on a slab in our DFT code, with a search for lower electronic states (161 atoms): 1,021 s on 32 vCPUs (Intel Xeon).", "rev-vdW-DF2 force constants of an adsorbate by finite differences in our DFT code, 7 runs (161 atoms): 1,176 to 4,781 s each on 16 vCPUs (AMD EPYC, Intel Xeon)."]}